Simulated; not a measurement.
{"step": "cyclo[CH2CH2CHCHCH]* → CpH* + H*", "abbreviations": {"CpH": "cyclopentadiene, C5H6"}, "face": "tetragonal MoSi₂(110)", "about": "Part of a network of reactions for the thermal atomic layer deposition of MoSi2 on itself. The slab was cut from the crystal at rev-vdW-DF2's lattice (a = 3.215, c = 7.867 Å), and is 6.8 Å thick, with its lowest 50% of atoms held and Mo and Si outermost. In rev-vdW-DF2 its surface energy is 8% above that of the lowest face that was tried, (112), at chemical potentials midway between those of the film's equilibria with its two neighbouring solids. In rev-vdW-DF2's tests of this slab with Cl, CO and an adatom, a finer k-mesh than the energies' moved an energy of adsorption by up to 0.005 eV (0.2%), a wider cell (where the site was the same) by 0.007 eV (0.3%), and more held layers by 0.04 eV (2.1%), where the percentages are of those energies' mean size. The film is taken to be this form of the crystal, though it may grow in another, or be amorphous.", "method": "Plane-wave PAW DFT in our DFT code. rev-vdW-DF2 made the structures and vibrations, from starts that learned potentials proposed, and r²SCAN+rVV10, optB88-vdW and RPBE are single points on those structures. optB88-vdW is close kin to rev-vdW-DF2, so their agreement shows little, and RPBE has no dispersion, so it binds large fragments too weakly. A star marks what is adsorbed. Each fragment is alone in its cell on a clean face, where a film that grows is crowded and rough. Energies are electronic, with no zero-point energy unless they say so. The slab is Mo28Si56, with its lowest 42 atoms held, in a cell of 1.25 nm² by 25 Å, with a dipole correction. Its k-mesh is 2×2 shifted for structures and 3×3 for energies, which are extrapolated from a Gaussian smearing of 0.2 eV. Each energy had a search for lower electronic states. rev-vdW-DF2's also tested for a magnet, and the other methods have spin only where it found one. Wavenumbers are with the slab held still, so by the reduced mass the stretch of a bond to one of its atoms is too low, by up to about half where that atom is much the lighter. Reactants and products are each at their lowest found, and apart, from runs that aren't among those timed here. Atoms count as bonded within 1.22 times the sum of their covalent radii plus 0.1 Å, and hollows of different stacking aren't told apart.", "search": "The learned potential PET-MAD began 18 scans and 40 guesses with the bonds half made, and refined the lowest, which it also tried at 24 other places. Another learned potential climbed from 32 copies of the lowest tops. DFT tried 4 of the lowest paths, and a lower one may exist. Moves between sites and conformers are taken to be faster than the step. One calculator jumped between all these structures, which is the likely cause of any warning on its trajectory's energy.", "known_errors": ["Against 15 barriers of small molecules on Ru, Rh, Ir and NiAl, derived from measurements (three are those of functionals that match molecular beams, one of them RPBE), the mean absolute error was 0.41 eV (46% of the mean size) in rev-vdW-DF2, 0.50 (55%) in r²SCAN+rVV10, 0.35 (39%) in optB88-vdW and 0.16 (18%) in RPBE. On average rev-vdW-DF2 put the 7 from the gas 0.56 eV (77%) too low, the 5 splittings on the surface 0.29 eV (31%) too low and the 3 recombinations 0.28 eV (22%) too high. In rev-vdW-DF2, 29 differences between them of over 0.2 eV (0.87 on average) were 58% off, and 86% had the right sign. So rev-vdW-DF2 missed our pass mark (0.2 eV and 25%, with differences under 50% off and 85% right in sign). RPBE met it. Trends between faces are barely tested. No measured case had a halogen, a precursor or a large ligand, or was on Mo or a silicide.", "A random 162 steps were searched again on PET-MAD alone, about three times as hard and from another seed. In rev-vdW-DF2 its top was over 0.1 eV lower (about 14% of a typical barrier) in 24, and that much higher in 11. Only 10 of the lower ones were converged saddles that lead to the products, and those were at most 0.5 eV lower.", "As a test of the program alone, VASP made r²SCAN+rVV10 single points on the same structures for 1099 steps of smaller fragments without spin. Its barriers differed from our DFT code's by a mean 0.004 eV (0.6% of their mean size), and by at most 0.03."], "outcome": "The top is a saddle that was converged on DFT's forces, with a negative curvature along its mode. DFT relaxations from its two sides gave the structures before and after it. Those could stop at 0.05 eV/Å, so either may be a shelf and no true minimum.", "top_above_the_reactants_eV": {"rev-vdW-DF2": 0.44, "r²SCAN+rVV10": 0.46, "optB88-vdW": 0.48, "RPBE": 0.5, "range": "0.06 eV, 13% of their mean size (0.04 eV without RPBE)"}, "reaction_energy_eV": {"rev-vdW-DF2": -0.03, "r²SCAN+rVV10": 0.01, "optB88-vdW": -0.05, "RPBE": 0.06, "range": "0.11 eV, of values near zero (0.06 eV without RPBE)", "signs": "differ, but only by RPBE's"}, "rates": {"about": "By transition-state theory, at kT/h over the highest in free energy of the top and the two sides, with no tunnelling, diffusion or count of equivalent paths. Where two fragments meet, a constant is per site, and is to be multiplied by both coverages. The adsorbate's atoms vibrate harmonically on a rigid slab, with imaginary modes and those under 50 cm⁻¹ raised to that, which understates the entropy of what is loosely bound.", "°C": [200, 300, 400], "forward": {"rev-vdW-DF2_zero_point_change_to_the_top_eV": -0.09, "rev-vdW-DF2_prefactor_over_the_top_at_300_°C_per_s": "3.2e+12", "log10_rate_constant_per_s": {"rev-vdW-DF2": [8.7, 9.4, 9.9], "r²SCAN+rVV10": [8.5, 9.3, 9.8], "optB88-vdW": [8.4, 9.1, 9.6], "RPBE": [8.1, 8.9, 9.5], "range": [0.6, 0.5, 0.4], "range_without_RPBE": [0.3, 0.3, 0.3]}}, "backward": {"rev-vdW-DF2_zero_point_change_to_the_top_eV": 0.04, "rev-vdW-DF2_prefactor_over_the_top_at_300_°C_per_s": "2.4e+12", "log10_rate_constant_per_s": {"rev-vdW-DF2": [7.0, 7.9, 8.5], "r²SCAN+rVV10": [7.2, 8.1, 8.7], "optB88-vdW": [6.4, 7.4, 8.1], "RPBE": [7.3, 8.2, 8.8], "range": [0.9, 0.8, 0.7], "range_without_RPBE": [0.8, 0.7, 0.6]}}}, "in_rev-vdW-DF2": {"apart": {"cyclo[CH2CH2CHCHCH]*": "C to 1 Mo and 1 Si (×2); C to 1 Mo; H to 1 Mo", "CpH*": "C to 1 Si (×2); C to 1 Mo (×2)", "H*": "H to 1 Mo"}, "along_the_path": {"before": {"eV_against_the_top_on_the_structures_mesh": -0.28, "parting_C5–H7_Å": 1.18, "bonded": "C to 1 Si (×2); C to 1 Mo (×2); H to 1 Mo"}, "top": {"eV_against_the_top_on_the_structures_mesh": 0.0, "parting_C5–H7_Å": 1.67, "bonded": "C to 1 Si (×2); C to 1 Mo (×2); H to 1 Mo"}, "after": {"eV_against_the_top_on_the_structures_mesh": -0.13, "parting_C5–H7_Å": 2.29, "bonded": "C to 1 Si (×2); C to 1 Mo (×2); H to 1 Mo and 1 Si"}}, "at_the_top": {"bonds_to_the_slab_Å": {"C1–Si(s)": [1.94], "C3–Mo(s)": [2.34], "C5–Mo(s)": [2.42], "H7–Mo(s)": [1.76], "C11–Si(s)": [1.95]}, "own_bonds_Å": {"C1–C3": 1.51, "C3–C5": 1.43, "C5–C8": 1.52, "C1–C11": 1.54, "C8–C11": 1.54}, "bader_charge_e": -1.57, "bader_charges_e": {"C1": -0.57, "C3": -0.19, "C5": -0.12, "C8": 0.04, "C11": -0.58}, "work_function_eV": {"clean": 4.45, "with_it": 3.98}, "d_band_centre_of_the_bonded_atoms_when_clean_eV": -0.11, "largest_move_of_a_slab_atom_Å": 0.26, "wavenumbers_cm-1": "703i 141 181 209 293 332 445 493 588 636 716 721 859 885 895 899 953 979 1011 1029 1050 1104 1135 1145 1198 1241 1272 1338 1423 1747 2888 2897 2921 2933 3021 3036", "structure_Å": "C1 0.00 0.00 1.92; H2 0.45 -0.66 2.68; C3 0.40 1.45 2.04; H4 1.42 1.71 2.35; C5 -0.71 2.25 2.44; H6 -0.54 3.12 3.08; H7 -1.01 3.46 1.33; C8 -1.87 1.33 2.79; H9 -1.83 1.12 3.88; H10 -2.87 1.75 2.58; C11 -1.54 0.06 1.98; H12 -1.99 -0.85 2.43; Si(s) 0.57 -0.43 0.12; Mo(s) -0.35 2.44 0.06; Si(s) -2.15 0.28 0.14"}}, "run_times": ["a search for a fragment's poses with the learned potential PET-MAD (96 atoms): 442 s on 16 vCPUs (Intel Xeon).", "a search for a step's saddles with the learned potential PET-MAD (96 atoms): 1,236 s on 16 vCPUs (AMD EPYC).", "rev-vdW-DF2 search for a saddle and its ends in our DFT code, with the learned potential PET-MAD choosing the steps, 2 runs (96 atoms): 506 to 961 s each on 16 vCPUs (AMD EPYC, Intel Xeon).", "rev-vdW-DF2 relaxation of a slab in our DFT code (84 atoms): 23 s on 16 vCPUs (AMD EPYC).", "rev-vdW-DF2 single point on a slab in our DFT code, with a search for lower electronic states, 3 runs (84 to 96 atoms): 23 to 455 s each on 16 vCPUs (AMD EPYC, Intel Xeon).", "r²SCAN+rVV10 single point on a slab in our DFT code, with a search for lower electronic states, 2 runs (84 to 96 atoms): 89 to 128 s each on 16 vCPUs (AMD EPYC).", "optB88-vdW single point on a slab in our DFT code, with a search for lower electronic states, 2 runs (84 to 96 atoms): 34 to 104 s each on 16 vCPUs (AMD EPYC, Intel Xeon).", "RPBE single point on a slab in our DFT code, with a search for lower electronic states, 2 runs (84 to 96 atoms): 37 to 56 s each on 16 vCPUs (AMD EPYC, Intel Xeon).", "searches for saddles and their ends with a learned potential, and not DFT (96 atoms): 17 s on one shared H100.", "rev-vdW-DF2 force constants of an adsorbate by finite differences in our DFT code, 2 runs (96 atoms): 506 to 1,218 s each on 16 vCPUs (AMD EPYC)."]}